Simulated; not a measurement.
{"formula": "C15H10N2S", "space_group": "P-1", "property": "Bader charges", "method": {"name": "r²SCAN+rVV10, with Bader's analysis of the density", "program": "our DFT code", "known_error": "In our tests on over 100 crystals, our DFT code's and VASP's mean charges of an element differed by 0.01 e in the median, and by about 0.3 e at most, in perchlorates, where our DFT code's match a calculation with all the electrons."}, "notes": ["Sites are numbered by element in the order of the structure's list, and are given only where an element's atoms differ by 0.05 e or more.", "A Bader charge is not an oxidation state: in a salt it's usually smaller, and in an alloy it also counts how the atoms share the space.", "Our own script averages the atoms' charges, and gives any maximum of the density on a bond between two like atoms of a non-metal or metalloid to those atoms.", "The remaining notes are on the crystal's structure and ground state.", "In a crystal of molecules, the gap in r²SCAN+rVV10 was typically 35 to 45% narrower than by G₀W₀ in our tests."], "structure": {"cell": {"a": 3.755, "b": 12.074, "c": 13.315, "alpha": 74, "beta": 83.77, "gamma": 84.54}, "sites": [["C", "2i", -0.0037, 0.3084, 0.2067], ["C", "2i", 0.008, 0.1534, 0.124], ["C", "2i", 0.0722, 0.192, 0.2104], ["C", "2i", 0.1272, 0.7727, 0.9652], ["C", "2i", 0.1353, 0.6172, 0.8826], ["C", "2i", 0.197, 0.6568, 0.9678], ["C", "2i", 0.2121, 0.0999, 0.2931], ["C", "2i", 0.2466, 0.9929, 0.2706], ["C", "2i", 0.2763, 0.6871, 0.3986], ["C", "2i", 0.3152, 0.5775, 0.383], ["C", "2i", 0.3053, 0.118, 0.3859], ["C", "2i", 0.3829, 0.7818, 0.3171], ["C", "2i", 0.4296, 0.3452, 0.7929], ["C", "2i", 0.4602, 0.5607, 0.2873], ["C", "2i", 0.4666, 0.2349, 0.7785], ["H", "2i", 0.0424, 0.3394, 0.273], ["H", "2i", 0.1781, 0.8039, 0.0309], ["H", "2i", 0.1915, 0.5265, 0.8867], ["H", "2i", 0.1599, 0.7012, 0.4726], ["H", "2i", 0.2328, 0.504, 0.4461], ["H", "2i", 0.3021, 0.5969, 0.0364], ["H", "2i", 0.306, 0.3561, 0.8672], ["H", "2i", 0.3666, 0.163, 0.8402], ["H", "2i", 0.3876, 0.891, 0.4113], ["H", "2i", 0.4895, 0.4747, 0.2758], ["N", "2i", 0.3455, 0.8912, 0.3364], ["N", "2i", 0.3846, 0.1377, 0.4608], ["S", "2i", 0.1223, 0.0058, 0.1449]], "relaxed_in": "r²SCAN+rVV10", "starting_structure": "a measured one from the Crystallography Open Database"}, "values": {"mean_charges_e": {"C": 0.1, "H": 0.1, "N": -1.34, "S": 0.21}, "charges_of_unlike_sites_e": {"C1": -0.01, "C2": -0.21, "C3": 0.03, "C4": 0.0, "C5": -0.03, "C6": -0.02, "C7": 0.17, "C8": 0.42, "C9": -0.01, "C10": -0.03, "C11": 0.91, "C12": 0.38, "C13": -0.03, "C14": -0.03, "C15": -0.04, "H1": 0.05, "H2": 0.06, "H3": 0.04, "H4": 0.07, "H5": 0.05, "H6": 0.04, "H7": 0.05, "H8": 0.05, "H9": 0.51, "H10": 0.04}, "mean_basin_volumes_Å3": {"C": 10.5, "H": 6.2, "N": 18.5, "S": 25.1}}, "ground_state": {"method": "r²SCAN+rVV10", "program": "our DFT code", "energy_above_hull_meV_per_atom": 227, "magnetic_order": "none"}, "notes_on_the_results": {"notes": ["The basins leave out 2% of the cell, where the density is under 0.001 electrons per bohr³.", "The remaining notes are on the crystal's structure and ground state.", "Its volume ends 7% smaller than in the measured structure from which it began. The calculation leaves out thermal and zero-point expansion."]}, "run_times": {"this_property": ["Our DFT code, r²SCAN+rVV10 single point with Bader charges (56 atoms, 90 k-points): 37 s on 16 vCPUs (AMD EPYC)."]}}